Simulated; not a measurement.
{"formula": "Sr2Au5Ga3", "space_group": "P-4m2", "property": "electric field gradients and quadrupole couplings", "method": {"name": "r²SCAN", "program": "dft", "known_error": "These runs use's own PAW data, which differ from the ground state's."}, "notes": ["The gradients are for atoms at rest. Vzz is the tensor's principal value of largest size. A coupling is the size of eQVzz/h, for the isotope's tabulated quadrupole moment Q (Stone, IAEA, INDC(NDS)-0833, 2021). A site's number counts its element's sites in the structure's order.", "Spin–orbit coupling is left out, which can move the gradients at and beside Au. In our tests it moved some heavy elements' by next to nothing, and Bi's in Bi₂Se₃ by over half."], "caution": "Some of these results are doubtful; see the notes after them.", "structure": {"cell": {"a": 4.361, "c": 11.432}, "sites": [["Sr", "2g", 0, 0.5, 0.2455], ["Au", "1a", 0, 0, 0], ["Au", "1b", 0.5, 0.5, 0], ["Au", "1c", 0.5, 0.5, 0.5], ["Au", "2g", 0, 0.5, 0.8443], ["Ga", "1d", 0, 0, 0.5], ["Ga", "2g", 0, 0.5, 0.6261]], "relaxed_in": "r²SCAN", "starting_structure": "a calculated one from the Alexandria database"}, "values": {"sites": {"Sr": {"Vzz_1e21_V_per_m2": 1.48, "asymmetry": 0.76, "isotope": "87Sr", "quadrupole_coupling_size_MHz": 10.9, "highest_NQR_line_MHz": 1.73}, "Au1": {"Vzz_1e21_V_per_m2": 13.0, "asymmetry": 0.0, "Vzz_axis": "along c", "isotope": "197Au", "quadrupole_coupling_size_MHz": 172, "highest_NQR_line_MHz": 86.1}, "Au2": {"Vzz_1e21_V_per_m2": 11.3, "asymmetry": 0.0, "Vzz_axis": "along c", "isotope": "197Au", "quadrupole_coupling_size_MHz": 150, "highest_NQR_line_MHz": 74.8}, "Au3": {"Vzz_1e21_V_per_m2": -9.72, "asymmetry": 0.0, "Vzz_axis": "along c", "isotope": "197Au", "quadrupole_coupling_size_MHz": 129, "highest_NQR_line_MHz": 64.3}, "Au4": {"Vzz_1e21_V_per_m2": -24.1, "asymmetry": 0.09, "Vzz_axis": "along c (towards a neighbouring Ga)", "isotope": "197Au", "quadrupole_coupling_size_MHz": 318, "highest_NQR_line_MHz": 159}, "Ga1": {"Vzz_1e21_V_per_m2": -5.65, "asymmetry": 0.0, "isotope": "69Ga", "quadrupole_coupling_size_MHz": 23.4, "highest_NQR_line_MHz": 11.7}, "Ga2": {"Vzz_1e21_V_per_m2": -2.79, "asymmetry": 0.33, "isotope": "69Ga", "quadrupole_coupling_size_MHz": 11.5, "highest_NQR_line_MHz": 5.87}}}, "ground_state": {"method": "r²SCAN", "program": "dft", "energy_above_hull_meV_per_atom": 61, "magnetic_order": "none"}, "notes_on_the_results": {"notes": ["At Au3, a coarser mesh of k-points changes the gradient by 6%.", "By Löwdin's projections in the DFT code, Au1's d orbitals hold 9.76 electrons, and dxy + dx²−y² − (dxz + dyz)/2 − dz² is +0.01, with z along the axis of Vzz; Au2's d orbitals hold 9.75 electrons, and dxy + dx²−y² − (dxz + dyz)/2 − dz² is +0.01, with z along the axis of Vzz; Au4's d orbitals hold 9.68 electrons, and dxy + dx²−y² − (dxz + dyz)/2 − dz² is +0.06, with z along the axis of Vzz. These counts move charge from anions to cations, so they compare only between sites with like neighbours, and to about 0.03 electron. A positive imbalance makes Vzz more positive, but uneven p orbitals, which aren't counted, often outweigh it.", "The gradient at Au1, Au2, Au3 and Au4 is less sure than the known error says. Those of linear gold(I) were 11 to 38% too small, and those of square-planar gold(III) up to 1.9 mm/s off, most of all where the measured one is near zero.", "At Sr, Ga1 and Ga2, a coarser mesh of k-points may change the gradient by up to a quarter, or by 0.04 × 10²¹ V/m² where it is small.", "The remaining notes are on the crystal's structure and ground state.", "Another structure of this formula, one from Alexandria in space group Ibam, lies 54 meV per atom below the crystal."]}, "run_times": {"this_property": ["r²SCAN single point with electric field gradients (10 atoms, 1,690 k-points): 2.2 min on 4 vCPUs (Intel Xeon).", "r²SCAN single point with electric field gradients on a coarser k-mesh as a check (10 atoms, 864 k-points): 56 s on 4 vCPUs (Intel Xeon).", "r²SCAN single point (10 atoms, 384 k-points): 62 s on 4 vCPUs (Intel Xeon).", "Together these used 17 vCPU-minutes."]}}